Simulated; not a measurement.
{"film": "amorphous Ga–Zn oxide (Ga:Zn = 1:1)", "defect": "two H in an oxygen vacancy", "method": "Plane-wave PAW DFT in VASP 6.6.1, with the potentials In_d, Ga_d_GW, Zn, O and H, at 450 eV, in a periodic amorphous cell of about 72 metal atoms, made self-consistent at the one k-point (¼, ¼, ¼). Each run begins with a rough one in PBEsol, which in a charged cell gives a BRMIX warning, as it starts from neutral atoms. Every run is a single point at a structure that r²SCAN relaxed in our DFT code, in a cell that a learned potential had quenched. A defect's structure is a minimum from a search about one site. It needn't be the lowest there, nor its charge the stable one. The cell has one defect for about 100 O, and a uniform background cancels any charge. Its O are matched to the perfect film's by the least movement, which also names any vacant site, and a distance from the defect is from the nearest of that site and its H. r²SCAN and LAK are meta-GGAs, and HSE06 is a screened hybrid. A shift is a core electron's binding energy, as XPS sees it, less its element's mean in the perfect cell. An initial-state shift has no hole, and is that of the depth of r²SCAN's 1s level, for the metals too. A shift with the hole comes from the cost in total energy of taking an electron from one atom's O 1s, In 3d, Ga 2p or Zn 2p shell and out of the cell, while the valence electrons relax, without spin, and the atoms and the other core electrons are held. That cost less the 1s level's depth is set against its mean over eight O, or two atoms of that metal, drawn at random from the perfect cell, and the difference is added to the initial-state shift. A defect's cell is aligned with the perfect one on the levels of the half of the atoms that lie furthest from the defect. The atoms described are any hydroxyl's O, the nearest metal to any H on metal and, where electrons are trapped, the nearby metal or pair of metals whose spheres gain most s electrons in r²SCAN. Beside an H, those must also match the metals that hold the electrons in our DFT code. If that leaves no O or no metal, the most changed one is added, which is that within 4 Å whose 1s level the defect moves most, up or down. In, Ga and Zn count as bonded to O within 2.65, 2.35 and 2.5 Å, and to H within 2.45, 2.2 and 2.25, and H to O within 1.3.", "film's_making": "The film is modelled by 8 cubic, periodic and stoichiometric cells of 162 atoms, with no surface and no hydrogen of their own. A learned potential cooled each from a melt, at 10 K/ps from 1,900 to 700 K, at no pressure. r²SCAN relaxed the cells to zero pressure, though a cube keeps a shear stress of about 1 GPa, and aged them: it put a vacancy (neutral, and +2) or a proton at each O, or a hydride beside each metal atom, relaxed, undid that and relaxed again, and kept any form that was over 0.04 eV lower with no O–O or metal–metal bond. A wider search can still find lower ones. A sputtered or ALD film isn't made so, and its structure may differ.", "known_errors": "An initial-state shift can have the wrong sign beside a defect: in our first 450 or so defects, r²SCAN's hole added 0.4 to 1.0 eV at a hydroxyl, and took 0.3 to 1.0 eV from a metal with trapped electrons, 0.2 ± 0.1 from a hydride's metal and 0.1 ± 0.2 from an O beside a vacancy. Beside a charged defect that was alone, with no free carriers, the shifts would be roughly 0.2 eV higher for each positive charge and lower for each negative one, which can be 100% of them, and that isn't added. The few drawn atoms leave the zero of the shifts with a hole unsure by about 0.04 eV, or 8% of a shift of 0.5 eV. In five defects' cells, a cutoff of 600 eV or four k-points moved r²SCAN's shifts by at most 0.01 eV, or 2% of their mean size. Between gases, such shifts were within about 5% of those of PySCF with all electrons, though each metal had only two or three gases. No larger cell was tried, and no second code has repeated a film.", "lab_check": "Against hydroxyls' measured O 1s shifts in eight crystalline hydroxides and oxyhydroxides, r²SCAN's were 14% (0.16 eV) off on average, mostly too small, which passes our bar of 25%. LAK's and HSE06's were 12% off. In amorphous InGaZnO₄, ZnGa₂O₄ and ZnAl₂O₄, seven separations of O 1s from a metal's line, less the same in that metal's own oxide, were 92% (0.23 eV) off in r²SCAN, which misses that bar, though the sources themselves scatter by 0.1 to 0.3 eV. The shifts of metal–metal bonds in GaSe and InSe had the right sign and were 33% too small, but are too few for a test. No shift at a vacancy or a hydride was checked.", "series": "XPS shifts: pairs of H in oxygen vacancies in amorphous Ga–Zn oxide (Ga:Zn = 1:1)", "cell": {"name": "cell 4, site 72", "atoms_with_no_defect": "Ga36 Zn36 O90", "side_Å": 12.64, "film's_density_g/cm³": 5.17}, "charge": "+2", "hydrogen_is": "one H on metal and a hydroxyl", "metals_about_the_vacant_site_in_the_perfect_film": "Ga2Zn", "atoms_within_4_Å_of_the_defect_or_described_below,_by_their_numbers_in_this_cell,_xyz_in_Å": "the vacant site: 0.25 0.20 -0.09; H 161: 0.00 0.00 0.00; H 162: -1.98 2.42 1.93; O 95: -1.99 2.46 2.89; Ga 19: 1.40 -0.52 0.95; Ga 13: -1.39 0.92 -0.62; Zn 39: 1.48 1.89 -1.02; O 120: -0.03 1.42 -2.06; O 98: -2.34 0.34 0.87; Ga 17: -2.74 1.01 3.71; Zn 62: -1.25 -1.03 1.77; O 124: 2.39 1.01 0.76; Ga 30: -0.50 3.79 3.30; O 129: -0.94 4.63 1.71; O 73: -1.73 2.75 -0.64; O 110: 0.54 -0.55 2.55; O 142: 2.03 -2.00 0.24; Ga 34: -4.20 0.71 1.06; O 145: 0.74 2.39 3.18; O 119: -4.58 2.33 0.35; O 130: -2.31 0.14 -2.06; O 138: -0.62 -2.82 1.20; O 127: -4.35 0.51 2.91; Ga 7: -3.49 3.28 -0.77; Ga 1: -0.84 0.26 -3.28; O 128: 1.24 3.42 0.12; Zn 42: 0.76 -3.31 -0.31; O 101: -1.62 4.90 4.36; O 85: -2.16 -0.76 3.52; Zn 68: 2.03 2.79 1.75; Zn 47: -2.21 6.06 2.03; Ga 3: 0.16 4.88 0.28; Zn 60: -2.63 3.58 5.37; O 74: -2.62 1.51 5.48; O 107: -4.64 3.24 4.44; Ga 15: 4.02 0.96 -0.19; O 106: 3.31 2.07 -1.54; O 159: -0.11 -3.32 -1.99; O 148: -2.78 -2.67 -0.68; O 121: -3.68 5.06 -0.44; Ga 0: -0.66 3.47 -2.17; Ga 9: 1.07 0.69 3.82", "atoms": [{"line": "O 1s of atom 95", "is": "a hydroxyl's O", "neighbours_(and_how_many_O_each_metal_has)": "Ga at 1.83 Å (4 O), Ga at 2.04 Å (5 O); H at 0.968 Å", "from_the_defect_Å": 0.97, "in_the_perfect_film": "Ga at 1.77 Å (4 O), Ga at 1.86 Å (5 O), Zn at 2.14 Å (6 O)", "moved_from_there_Å": 0.44, "initial-state_shift_in_r²SCAN_eV": 1.12, "of_which_the_change_from_the_perfect_film_eV": 1.84, "shift_with_the_hole_eV": {"r²SCAN": 1.94, "LAK": 2.1, "HSE06": 1.98}}, {"line": "Ga 2p of atom 13", "is": "the nearest metal to an H on metal", "neighbours": "O at 1.86, 1.86, 1.88 and 2.04 Å; H at 1.77 Å; nearest metal Ga at 2.79 Å", "from_the_defect_Å": 1.77, "in_the_perfect_film": "O at 1.84, 1.85, 1.85 and 1.89 Å; nearest metal Zn at 2.84 Å", "moved_from_there_Å": 0.08, "initial-state_shift_in_r²SCAN_eV": 0.56, "of_which_the_change_from_the_perfect_film_eV": 0.44, "shift_with_the_hole_eV": {"r²SCAN": 0.39, "LAK": 0.42, "HSE06": 0.42}}], "other_atoms_within_4_Å": {"columns": "the atom (and its neighbours), its distance from the defect in Å, its initial-state shift in r²SCAN, and the change in that from the perfect film, in eV", "rows": ["Ga 19 (3 O and 1 H, was 4 O) 1.71 0.43 0.61", "Zn 39 (4 O) 2.28 0.66 0.39", "O 120 (Ga3Zn, was Ga2Zn) 2.33 0.75 0.85", "O 98 (Ga2Zn) 2.36 0.40 0.23", "Ga 17 (4 O) 2.40 0.75 0.53", "Zn 62 (4 O) 2.40 0.64 0.21", "O 124 (Ga2Zn2, was Ga2Zn) 2.44 0.78 0.55", "Ga 30 (5 O) 2.45 0.13 0.42", "O 129 (Ga2Zn) 2.45 -0.18 0.13", "O 73 (Ga3) 2.60 0.36 0.08", "O 110 (Ga2Zn) 2.66 0.33 0.26", "O 142 (GaZn2) 2.85 -0.17 0.15", "Ga 34 (4 O) 2.93 -0.06 0.04", "O 145 (Ga2Zn) 2.99 -0.01 0.15", "O 119 (Ga2Zn) 3.04 -0.03 -0.01", "O 130 (Ga2Zn2) 3.10 0.59 0.10", "O 138 (GaZn3) 3.13 0.50 0.09", "O 127 (Ga2Zn2) 3.20 0.77 0.14", "Ga 7 (4 O) 3.21 -0.01 -0.02", "Ga 1 (4 O) 3.36 0.74 0.33", "O 128 (GaZn2, was GaZn3) 3.38 -0.15 -0.24", "Zn 42 (4 O) 3.41 0.15 -0.09", "O 101 (Ga2Zn2) 3.50 -0.41 0.44", "O 85 (Ga2Zn2) 3.56 0.87 0.16", "Zn 68 (4 O) 3.64 0.07 0.10", "Zn 47 (4 O) 3.65 -0.21 0.01", "Ga 3 (4 O) 3.66 -0.28 -0.09", "Zn 60 (5 O, was 6 O) 3.69 -0.18 0.45", "O 74 (Ga3Zn) 3.72 0.57 0.54", "O 107 (GaZn3) 3.75 0.29 0.16", "Ga 15 (4 O) 3.85 -0.11 0.15", "O 106 (Ga2Zn2) 3.87 0.40 -0.06", "O 159 (GaZn2) 3.87 -0.11 -0.10", "O 148 (Ga2Zn) 3.91 -0.16 0.01", "O 121 (Ga2Zn) 3.94 0.20 -0.03", "Ga 0 (5 O) 3.98 0.10 0.19", "Ga 9 (4 O) 3.98 0.02 0.07"]}, "initial-state_shifts_in_r²SCAN_of_the_cell's_88_O_other_than_a_hydroxyl's": {"mean_change_from_the_perfect_film_of_the_21_within_4_Å_eV": 0.17, "greatest_eV": {"here": 1.02, "at_the_same_sites_in_the_perfect_film": 1.13}, "number_over_+0.8_eV": {"here": 3, "at_the_same_sites_in_the_perfect_film": 2}}, "rough_addition_to_the_shifts_beside_the_defect_if_it_were_alone,_with_no_background_or_free_carriers,_as_a_point_charge_in_the_film's_calculated_static_permittivity_eV": 0.5, "mean_seconds_for_one_hole_on_16_vCPUs,_with_the_last_two_starting_from_r²SCAN's_orbitals": {"the start in PBEsol": 264, "r²SCAN": 464, "LAK": 522, "HSE06": 3036}, "run_times": ["r²SCAN ground state, with core levels and field gradients, in VASP, 2 runs (162 to 163 atoms): 352 to 713 s each on 16 vCPUs (AMD EPYC).", "single points with a core hole in r²SCAN, then LAK, then HSE06, in VASP, 2 runs (163 atoms): 3,597 to 4,978 s each on 16 vCPUs (AMD EPYC).", "LAK ground state, with core levels and field gradients, in VASP (163 atoms): 521 s on 16 vCPUs (AMD EPYC).", "HSE06 ground state, with core levels and field gradients, in VASP (163 atoms): 2,504 s on 16 vCPUs (Intel Xeon)."]}